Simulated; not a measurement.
{"formula": "Li5NIBr", "space_group": "Imm2", "property": "effective masses", "method": {"name": "r²SCAN without spin–orbit coupling or phonons, as the bare bands' conductivity masses, averaged over each edge's carriers at 300 K", "program": "The DFT code and BoltzTraP2 26.3.1", "known_error": "We have no test on bands as narrow as its holes', whose masses depend strongly on the functional, and whose real carriers often hop as small polarons, while in our tests the electrons' masses of 12 semiconductors were 8% off HSE06's."}, "notes": ["A carrier's mass is the harmonic mean over directions.", "The distance to the next band is the least at one k-point, among the states within 0.1 eV of the edge.", "Values are capped at 50 mₑ. A heavier mass is only rough, and the interpolation's noise can make it far too light.", "Coordinates of k are in the reciprocal axes of the conventional cell.", "The remaining notes are on the crystal's structure and ground state.", "The gap in r²SCAN is typically 20 to 30% too narrow, by our tests."], "structure": {"cell": {"a": 3.992, "b": 6.274, "c": 11.999}, "sites": [["Li", "2a", 0, 0, 0], ["Li", "4d", 0, 0.2836, 0.3874], ["Li", "4d", 0, 0.2986, 0.6194], ["N", "2b", 0, 0.5, 0.5007], ["I", "2b", 0, 0.5, 0.1697], ["Br", "2b", 0, 0.5, 0.8265]], "relaxed_in": "r²SCAN", "starting_structure": "a calculated one from the Open Quantum Materials Database"}, "values": {"electron_mass_mₑ": 0.37, "electron_masses_by_direction_mₑ": {"along b": 0.35, "along a": 0.37, "along c": 0.39}, "electron_density_of_states_mass_mₑ": 0.36, "effective_density_of_conduction_states_at_300_K_per_cm3": 5.4e+18, "conduction_bottom_at": "Γ", "distance_to_the_next_conduction_band_eV": 1.71, "hole_mass_mₑ": 7.0, "hole_masses_by_direction_mₑ": {"along a": 3.0, "along c": 12, "along b": "over 50"}, "hole_density_of_states_mass_mₑ": 12, "effective_density_of_valence_states_at_300_K_per_cm3": 1e+21, "valence_top_at": "near k = (0.48, 0, 0)", "distance_to_the_next_valence_band_eV": 0.05}, "ground_state": {"method": "r²SCAN", "program": "dft", "energy_above_hull_meV_per_atom": 8, "magnetic_order": "none"}, "notes_on_the_results": {"notes": ["Holes, whose edge lies at a point near k = (0.48, 0, 0): 3.03 mₑ along a, 11.6 along c and 81 along b, with a harmonic mean of 6.99. Their density-of-states mass, with all bands and valleys, is 11.7 mₑ. At the edge's own wavevector, the next band lies 0.09 eV lower. Among the states within 0.1 eV of the edge, that vertical distance falls to about 0.05 eV."]}, "run_times": {"this_property": ["r²SCAN single point with band energies, 4 runs (8 atoms, 72 k-points): from 7 s (bands at 1 k-point) to 17 s (bands at 77 k-points) on 4 vCPUs (Intel Xeon), summing to 45 s.", "r²SCAN single point with band energies, 3 runs (8 atoms, 72 k-points): from 7 s (bands at 295 k-points) to 12 s (bands at 320 k-points) on 16 vCPUs (Intel Xeon), summing to 29 s.", "BoltzTraP2, band interpolation and Boltzmann transport (8 atoms, 4 bands, 483 irreducible k-points): 33 s on 4 vCPUs (AMD EPYC).", "Together these used 13 vCPU-minutes."]}}